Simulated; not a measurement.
{"formula": "Ca2ZnO3", "space_group": "Cmc2_1", "property": "point defect", "of": {"defect": "Li on Ca's site"}, "method": {"name": "r²SCAN supercell at one k-point, searched from several starting structures in PBEsol, corrected for its size, and set against HSE06's band edges", "program": "VASP 6.6.1, with our DFT code for the band edges and the permittivity, and pydefect 0.10.1 for the correction", "known_error": "Twenty-four acceptors' levels were 0.26 eV from measured ones on average, and mostly too deep, and localised holes were up to 0.8 eV too deep; formation energies were 0.5 eV off for Schottky and Frenkel pairs, nearly all in halides, and a like calculation of neutral oxygen vacancies was 0.8 eV off."}, "notes": ["Charges from +1 to −1 were calculated, in a supercell of 72 atoms whose images lie 9.7 Å apart. There, at one mean-value k-point, away from Γ, VASP relaxed ten defect structures with PBEsol, and then, with r²SCAN, the best at each charge that the defect held. A relaxation stops, often at its first step in the second functional, once it is predicted to gain under 4 meV more in the first or 8 meV in the second, and that gain is counted. One that runs out of steps may have up to 50 meV left. The size correction (after Kumagai and Oba) uses a static permittivity of 7.1 to 13.7 by axis.", "The remaining notes are on the crystal's structure and ground state.", "The gap in r²SCAN is typically 20 to 30% too narrow, by our tests."], "caution": "Some of these results are doubtful; see the notes after them.", "values": {"host_band_gap_eV": 4.07, "stable_charges": [0, -1], "further_charges_may_be_stable": true, "transition_levels": [{"charges": "0/-1", "above_valence_band_eV": 1.12, "below_conduction_band_eV": 2.94, "kind": "hole localised at the defect"}], "formation_energy_with_fermi_level_at_valence_band_top_eV": {"+1": 1.01, "0": 0.99, "-1": 2.11}, "formation_energy_with_fermi_level_in_mid_gap_eV": 0.08, "growth_for_these_energies": {"favours_the_defect": "most", "chemical_potentials_from_elements_at_0_K_eV": {"Li": -2.47, "Ca": -5.34}, "in_equilibrium_with": ["the phases into which the crystal would decompose, in its place", "O₂ gas at 1000 K and 1 bar", "solid CaO from the Materials Project", "solid ZnO from the Materials Project", "solid Li₁₀Zn₄O₉ from the Materials Project"]}, "unpaired_electrons": {"0": 1, "-1": 0}, "capture_of_a_carrier": {"charge_before": 0, "captures": "electron", "zero_phonon_line_eV": 2.94, "relaxation_energy_eV": 0.8, "mean_phonon_energy_meV": 57, "huang_rhys_factor": 14.1, "classical_barrier_to_nonradiative_capture_eV": 1.45, "emission_peak_if_radiative_eV": 2.15, "emission_width_at_300_K_eV": 0.56}}, "structure": {"cell": {"a": 11.246, "b": 6.483, "c": 4.83}, "sites": [["Ca", "8b", 0.1601, 0.1772, 0], ["Zn", "4a", 0, 0.3382, 0.4701], ["O", "4a", 0, 0.3683, 0.051], ["O", "8b", 0.1536, 0.1766, 0.5095]], "relaxed_in": "r²SCAN", "starting_structure": "a calculated one from the Alexandria database"}, "ground_state": {"method": "r²SCAN", "program": "our DFT code", "energy_above_hull_meV_per_atom": 100, "magnetic_order": "none"}, "notes_on_the_results": {"notes": ["Aligned by the mean electrostatic potential, HSE06's valence-band top lies 0.79 eV below r²SCAN's, and its conduction-band bottom 0.32 eV above r²SCAN's, whose gap is 2.96 eV with the supercell's settings. Unless it is said below, a deep level stays put while those edges move, so its depth changes by that edge's shift.", "At the level (0/−1) the hole is localised on a single O (one with 1 Ca, 1 Li and 2 Zn neighbours). Its energy is taken from the orbital that it empties, in the distorted cell with that orbital filled, since r²SCAN would spread it out, and moves with the valence-band top from r²SCAN to HSE06. It isn't known whether the defect can turn positive, since no starting structure put a second hole into the first one's distortion.", "At a charge of −1, it has 4 O at 1.96 to 2.43 Å, where Ca had 5 O at 2.20 to 2.46 Å (of which 1 O is now 2.89 Å away), and lies 0.3 Å off the site. At a charge of 0 the defect has the localised hole. 47% of its orbital is on one O, with 18% on one Zn and 17% in all on two more O nearby. The first O's 2 bonds to Zn, of 1.95 to 2.01 Å, lengthen by between 0.01 and 0.05 Å, its bond to Li, of 1.96 Å, lengthens by 0.07 Å, and its bond to Ca, of 2.22 Å, lengthens by 0.11 Å.", "At a charge of +1 it or the atoms near it can rearrange, but the best such structure that was found misses being stable by 0.03 eV where it comes nearest: it has 4 O at 1.96 to 2.27 Å, where Ca had 5 O at 2.20 to 2.46 Å (of which 1 O is now 2.82 Å away), and lies 0.4 Å off the site, and one O atom has moved 1.7 Å off its site, and two O have formed a bond of 1.51 Å.", "These energies put the crystal 100 meV per atom above its competing phases of other formulas, so it is taken as level with them, which narrows the chemical potentials' range or fixes them.", "At a charge of 0 the defect can capture an electron from the conduction-band bottom, which frees 2.94 eV. The atoms then move, by 2.1 amu^½ Å in mass-weighted distance, and give 0.80 eV to phonons, so the emission peaks at 2.15 eV. Of that relaxation, 0.34 eV is the correction for the cell's size, mostly for the ions' polarisation beyond it. The motion and its forces are only those within the cell. By the forces that set off that motion, the phonons' mean energy is 57 meV, and so the Huang–Rhys factor is 14. That makes the band 0.50 eV wide at half its height in the cold, and 0.56 eV at 300 K. The two states' parabolas cross 1.4 eV up, which is the classical barrier to capture without light. Any error in HSE06's gap passes into these energies. Stiff modes rule the phonons' mean energy, so the Huang–Rhys factor is a lower bound. In our tests in GaN, this method's emission peaks were 0.15 to 0.9 eV too low.", "By this method a hole also traps itself in the perfect crystal, by 0.57 eV, so no more than the rest of its depth binds it to the defect.", "O₂ is taken as no richer than at 1000 K and 1 bar, and all else is at 0 K. With the Fermi level less than 1.96 eV below the conduction-band bottom its energy is below zero, so it would form until it had pushed the Fermi level back. No growth is in equilibrium with so unstable a crystal. Its own atoms' chemical potentials are on average 0.10 eV higher than those that are used, and one element's may be many times that, which would shift the formation energies, but not the levels.", "Only the nearest neighbours are listed, so longer bonds may be left out. HSE06 often makes so wide a gap too narrow, by a few tenths of an eV or, in the widest, by over 2 eV, so levels may lie further from one edge or both than is given, and one just inside the true gap may be missed. The edges' error also passes into the formation energies of charged states, and of those with a shallow or localised carrier.", "Another form of this crystal is 2 meV per atom lower, so this one may be unstable to a distortion that this supercell can't hold."]}, "run_times": {"this_property": ["Our DFT code, r²SCAN single point (12 atoms, 48 k-points): 9 s on 4 vCPUs (AMD EPYC).", "Our DFT code, HSE06 single point with band energies (12 atoms, 48 k-points, bands at 1 k-point): 50 s on 16 vCPUs (AMD EPYC).", "Our DFT code, r²SCAN single point with band energies (12 atoms, 150 k-points, bands at 4 k-points): 14 s on 4 vCPUs (AMD EPYC).", "Our DFT code, r²SCAN DFPT Γ-point phonons, permittivity and Born charges with their ground state (12 atoms, 48 k-points, further k-points of its own for the field's response): 32 s on 16 vCPUs (AMD EPYC).", "pydefect, finite-size charge corrections, 17 runs: 2 to 5 s each on 4 vCPUs (AMD EPYC), summing to 50 s.", "Its runs, timed or not, include those on the perfect crystal, and any on an element, but not those behind its hull of competing phases."]}}